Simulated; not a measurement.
{"formula": "KTlAsSe3", "space_group": "Pmmn", "property": "electric field gradients and quadrupole couplings", "method": {"name": "r²SCAN+rVV10", "program": "dft", "known_error": "In our tests on 74 crystals, 83 quadrupole couplings of various elements lay typically 10% from the measured ones, and within 25% four times in five, though small ones can be far off."}, "notes": ["The gradients are for atoms at rest. Vzz is the tensor's principal value of largest size. A coupling is the size of eQVzz/h, for the isotope's tabulated quadrupole moment Q (Stone, IAEA, INDC(NDS)-0833, 2021). A site's number counts its element's sites in the structure's order.", "Spin–orbit coupling is left out, which can move the gradients at and beside Tl. In our tests it moved some heavy elements' by next to nothing, and Bi's in Bi₂Se₃ by over half.", "We haven't compared a gradient at Tl with measurement, so the known error doesn't cover it."], "caution": "Some of these results are doubtful; see the notes after them.", "values": {"sites": {"K": {"Vzz_1e21_V_per_m2": 0.7, "asymmetry": 0.57, "isotope": "39K", "quadrupole_coupling_size_MHz": 1.02, "highest_NQR_line_MHz": 0.536}, "Tl": {"Vzz_1e21_V_per_m2": 4.24, "asymmetry": 0.42}, "As": {"Vzz_1e21_V_per_m2": 10.4, "asymmetry": 0.55, "Vzz_axis": "along a", "isotope": "75As", "quadrupole_coupling_size_MHz": 78.2, "highest_NQR_line_MHz": 41.1}, "Se1": {"Vzz_1e21_V_per_m2": 49.5, "asymmetry": 0.55}, "Se2": {"Vzz_1e21_V_per_m2": 45.7, "asymmetry": 0.07}}}, "structure": {"origin_choice": 2, "cell": {"a": 4.455, "b": 7.365, "c": 11.168}, "sites": [["K", "2a", 0.25, 0.25, 0.1574], ["Tl", "2b", 0.25, 0.75, 0.4464], ["As", "2a", 0.25, 0.25, 0.816], ["Se", "2b", 0.25, 0.75, 0.0805], ["Se", "4e", 0.25, 0.5027, 0.6894]], "relaxed_in": "r²SCAN+rVV10", "starting_structure": "a calculated one from the Alexandria database"}, "ground_state": {"method": "r²SCAN+rVV10", "program": "dft", "energy_above_hull_meV_per_atom": 38, "magnetic_order": "none"}, "notes_on_the_results": {"notes": ["By Löwdin's projections, As's p orbital along the axis of Vzz holds 0.91 electrons, and the two across it 0.99 each on average. These counts move charge from anions to cations, so they compare only between sites with like neighbours, and to about 0.03 electron. In our tests an imbalance of under 0.2 electron followed the gradient poorly.", "At K, Tl, Se1 and Se2, a coarser mesh of k-points may change the gradient by up to a quarter, or by 0.04 × 10²¹ V/m² where it is small.", "The remaining notes are on the crystal's structure and ground state.", "The crystal's relaxation began in space group P2_1/m with 12 atoms in the primitive cell, and ended within 0.03 Å of the higher symmetry of space group Pmmn."]}, "run_times": {"this_property": ["r²SCAN+rVV10 single point with electric field gradients, 2 runs (12 atoms): 21 s (240 k-points) and 44 s (480 k-points) on 16 vCPUs (Intel Xeon).", "r²SCAN+rVV10 single point (12 atoms, 240 k-points): 26 s on 16 vCPUs (Intel Xeon).", "Together these used 24 vCPU-minutes."]}}